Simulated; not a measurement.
{"formula": "C4H4ILiO5", "space_group": "P2_1/c", "property": "one free layer's structure and bands, and the energy to peel it off the crystal", "method": {"name": "r²SCAN+rVV10, with HSE06 for the gap that is marked so", "program": "dft", "known_error": "In our tests its exfoliation energies lay within the wide scatter of measurements for three crystals and 35% under the one measurement for a fourth, the gaps of 11 monolayers were on average a fifth narrower than tunnelling spectra give on a substrate (which itself narrows them), and the ionisation energies of three dichalcogenides were within 0.15 eV of the usual values on a substrate, so that with the narrow gaps their affinities came out 0.4 to 0.6 eV too large, while wide-gap BN's ionisation energy was 1.5 eV too small. Those tests were all without HSE06."}, "notes": ["Energies are for each Å² that the layer has in the crystal.", "The layers touch through hydrogen atoms and may be held by hydrogen bonds, which hold none of the crystals in our tests.", "X lies along the layer's a, and Y along its b.", "The layer's other figures leave out spin–orbit coupling.", "The shortest contact between the crystal's layers is H–O.", "The layer was relaxed with about 14 Å of vacuum between its images, keeping its symmetry, and wasn't tested for distortions or unstable vibrations. Its cell is converged to about 0.3% by its stress, with any steps made between relaxations in fixed cells.", "The space group and the ground state are the bulk crystal's, as are the sizes of the errors in the later notes, though their warnings about the method hold for the layer too.", "The remaining notes are on the crystal's structure and ground state.", "The gap in r²SCAN+rVV10 is typically 20 to 30% too narrow, by our tests.", "With spin–orbit coupling a gap in r²SCAN+rVV10 is usually too narrow, so it needn't be nearer the real one than the gap without."], "caution": "Some of these results are doubtful; see the notes after them.", "structure": {"free_layer": {"layer_group_in_its_standard_setting": "p2_1/b11", "cell": {"a": 6.892, "b": 15.745, "gamma": 90.0}, "columns": ["element", "x", "y", "height_Å"], "atoms": [["Li", 0.5263, 0.4393, -0.962], ["Li", 0.9737, 0.9393, -0.962], ["Li", 0.0263, 0.0607, 0.962], ["Li", 0.4737, 0.5607, 0.962], ["H", 0.7498, 0.8763, -2.552], ["H", 0.7502, 0.3763, -2.552], ["H", 0.669, 0.9661, -2.29], ["H", 0.831, 0.4662, -2.29], ["H", 0.1076, 0.3957, -1.597], ["H", 0.3924, 0.8957, -1.597], ["H", 0.0907, 0.1791, -0.976], ["H", 0.4093, 0.6791, -0.976], ["H", 0.5907, 0.3209, 0.976], ["H", 0.9093, 0.8209, 0.976], ["H", 0.6076, 0.1043, 1.597], ["H", 0.8924, 0.6043, 1.597], ["H", 0.169, 0.5338, 2.29], ["H", 0.331, 0.0338, 2.29], ["H", 0.2498, 0.6237, 2.552], ["H", 0.2502, 0.1237, 2.552], ["C", 0.1322, 0.64, -1.46], ["C", 0.3678, 0.14, -1.46], ["C", 0.2427, 0.793, -1.347], ["C", 0.2573, 0.293, -1.347], ["C", 0.1894, 0.5474, -1.304], ["C", 0.3106, 0.0474, -1.304], ["C", 0.235, 0.2003, -1.25], ["C", 0.265, 0.7003, -1.25], ["C", 0.735, 0.2997, 1.25], ["C", 0.765, 0.7997, 1.25], ["C", 0.6894, 0.9526, 1.304], ["C", 0.8106, 0.4526, 1.304], ["C", 0.7427, 0.707, 1.347], ["C", 0.7573, 0.207, 1.347], ["C", 0.6322, 0.86, 1.46], ["C", 0.8678, 0.36, 1.46], ["O", 0.7111, 0.4339, -2.374], ["O", 0.7889, 0.9339, -2.374], ["O", 0.0775, 0.4918, -1.758], ["O", 0.4225, 0.9918, -1.758], ["O", 0.0907, 0.3311, -1.564], ["O", 0.4093, 0.8311, -1.564], ["O", 0.0881, 0.8304, -1.213], ["O", 0.4119, 0.3304, -1.213], ["O", 0.1513, 0.0331, -0.736], ["O", 0.3487, 0.5331, -0.736], ["O", 0.6513, 0.4669, 0.736], ["O", 0.8487, 0.9669, 0.736], ["O", 0.5881, 0.6696, 1.213], ["O", 0.9119, 0.1696, 1.213], ["O", 0.5907, 0.1689, 1.564], ["O", 0.9093, 0.6689, 1.564], ["O", 0.5775, 0.0082, 1.758], ["O", 0.9225, 0.5082, 1.758], ["O", 0.2111, 0.0661, 2.374], ["O", 0.2889, 0.5661, 2.374], ["I", 0.6518, 0.1625, -2.101], ["I", 0.8482, 0.6625, -2.101], ["I", 0.1518, 0.3375, 2.101], ["I", 0.3482, 0.8375, 2.101]], "relaxed_in": "r²SCAN+rVV10"}, "bulk_crystal": {"cell": {"a": 7.325, "b": 6.651, "c": 15.644, "beta": 107.95}, "sites": [["Li", "4e", 0.1509, 0.0366, 0.4659], ["H", "4e", 0.1264, 0.5809, 0.2027], ["H", "4e", 0.2444, 0.6009, 0.4362], ["H", "4e", 0.3666, 0.1731, 0.0362], ["H", "4e", 0.4538, 0.2237, 0.4696], ["C", "4e", 0.1699, 0.7289, 0.2307], ["C", "4e", 0.1907, 0.7515, 0.3268], ["C", "4e", 0.1989, 0.6917, 0.5817], ["C", "4e", 0.2076, 0.6331, 0.6763], ["O", "4e", 0.0949, 0.6607, 0.048], ["O", "4e", 0.1785, 0.5875, 0.8624], ["O", "4e", 0.2227, 0.5786, 0.3698], ["O", "4e", 0.2999, 0.5951, 0.5437], ["O", "4e", 0.3758, 0.1981, 0.5082], ["I", "4e", 0.3105, 0.1554, 0.2176]], "relaxed_in": "r²SCAN+rVV10", "starting_structure": "a measured one from the Crystallography Open Database"}}, "values": {"exfoliation_energy_meV_per_Å2": 13.9, "exfoliation_energy_meV_per_atom": 24, "layer_band_gap_eV": 2.93, "layer_gap_is_direct": null, "layer_least_direct_gap_eV": 2.99, "layer_least_direct_gap_at": "a point 0.7 of the way from Γ to X", "layer_band_gap_hse06_eV": 3.85, "layer_band_gap_with_spin_orbit_eV": 2.76, "layer_ionisation_energy_eV": 6.72, "layer_electron_affinity_eV": 3.78, "layer_magnetic_order": "none", "layer_thickness_between_outermost_nuclei_Å": 5.1, "layer_strain_when_freed_percent": {"least": 0.6, "greatest": 3.6}, "layer_spacing_in_the_crystal_Å": 6.97, "shortest_contact_between_layers_Å": 2.23}, "ground_state": {"method": "r²SCAN+rVV10", "program": "dft", "energy_above_hull_meV_per_atom": 177, "magnetic_order": "none"}, "notes_on_the_results": {"notes": ["The layer changes its shape when it's freed, with atoms moving by up to 0.8 Å.", "The layer's gap comes out indirect, with its valence top at X and its conduction bottom at Γ, but by under 0.1 eV, too little for the method to settle.", "In HSE06, by the DFT code, at the same positions and without spin–orbit coupling, the layer's gap is 3.85 eV, direct or nearly so. The crystal's gap in HSE06 is 3.54 eV.", "In the DFT code's r²SCAN+rVV10, the layer's gap is 2.76 eV with spin–orbit coupling and 2.93 eV without. The edges weren't searched for, so the gap with it may be narrower.", "The remaining notes are on the crystal's structure and ground state.", "The ground state's band edges weren't searched for again with spin–orbit coupling, so its gap with that may be too wide."]}, "run_times": {"this_property": ["r²SCAN+rVV10 single point, 14 runs (60 atoms): from 15 s (32 k-points) to 26 s (8 k-points, cell with vacuum) on 16 vCPUs (AMD EPYC), summing to 4.4 min.", "r²SCAN+rVV10 relaxation in a fixed cell, 8 runs (60 atoms): from 48 s (32 k-points, 11 steps) to 78 s (8 k-points, cell with vacuum, 10 steps) on 16 vCPUs (AMD EPYC), summing to 8.6 min.", "r²SCAN+rVV10 single point with band energies, 4 runs (60 atoms, cell with vacuum): from 53 s (8 k-points, bands at 29 k-points) to 86 s (8 k-points, bands at 42 k-points) on 16 vCPUs (AMD EPYC), summing to 4.6 min.", "HSE06 single point with band energies, 2 runs (60 atoms, bands at 2 k-points): 40 s (18 k-points) and 96 s (4 k-points, cell with vacuum) on 32 vCPUs (AMD EPYC).", "r²SCAN+rVV10+SOC single point with band energies (60 atoms, 4 k-points, bands at 13 k-points, cell with vacuum): 90 s on 16 vCPUs (AMD EPYC).", "Together these used 6.3 vCPU-hours."]}}